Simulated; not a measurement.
{"formula": "Ba2AuScO6", "space_group": "R-3m", "property": "effective masses", "method": {"name": "r²SCAN without spin–orbit coupling or phonons, as the bare bands' conductivity masses, averaged over each edge's carriers at 300 K", "program": "The DFT code and BoltzTraP2 26.3.1"}, "notes": ["A carrier's mass is the harmonic mean over directions.", "The distance to the next band is the least at one k-point, among the states within 0.1 eV of the edge.", "Values are capped at 50 mₑ. A heavier mass is only rough, and the interpolation's noise can make it far too light.", "Coordinates of k are in the reciprocal axes of the conventional cell.", "The remaining notes are on the crystal's structure and ground state.", "In our tests on compounds of Rh, Ir, Pd, Pt or Au with oxygen or a halogen, the gap in r²SCAN was typically 30 to 50% narrower than HSE06's, which may itself be too wide."], "caution": "Some of these results are doubtful; see the notes after them.", "values": {"electron_mass_mₑ": 31, "electron_masses_by_direction_mₑ": {"in the ab plane": 22, "along c": "over 50"}, "electron_density_of_states_mass_mₑ": 31, "effective_density_of_conduction_states_at_300_K_per_cm3": 4.4e+21, "conduction_bottom_at": "zone-boundary point k = (0.5, 0, 0.5)", "distance_to_the_next_conduction_band_eV": 0.0, "hole_mass_mₑ": 3.0, "hole_masses_by_direction_mₑ": {"in the ab plane": 3.0, "along c": 2.9}, "hole_density_of_states_mass_mₑ": 7.3, "effective_density_of_valence_states_at_300_K_per_cm3": 5e+20, "valence_top_at": "zone-boundary point k = (0, 0.5, 1)", "distance_to_the_next_valence_band_eV": 0.02}, "structure": {"cell": {"a": 5.856, "c": 29.203}, "sites": [["Ba", "6c", 0, 0, 0.1302], ["Ba", "6c", 0, 0, 0.2852], ["Au", "3a", 0, 0, 0], ["Au", "3b", 0, 0, 0.5], ["Sc", "6c", 0, 0, 0.4065], ["O", "18h", 0.1554, 0.8446, 0.4573], ["O", "18h", 0.161, 0.839, 0.0388]], "relaxed_in": "r²SCAN", "starting_structure": "a calculated one from the Alexandria database"}, "ground_state": {"method": "r²SCAN", "program": "dft", "energy_above_hull_meV_per_atom": 21, "magnetic_order": "none"}, "notes_on_the_results": {"notes": ["Electrons, whose edge lies at the zone-boundary point k = (0.5, 0, 0.5): 21.6 mₑ in the ab plane and 210 along c, with a harmonic mean of 30.8. Their density-of-states mass, with all bands and valleys, is 31.4 mₑ. At the edge's own wavevector, the next band lies 0.12 eV higher. Among the states within 0.1 eV of the edge, that vertical distance falls to zero.", "HSE06 puts the conduction bottom at Γ, so the electrons' masses may differ from these."], "on_the_method": {"known_error": "We have no test on bands as narrow as its electrons', whose masses depend strongly on the functional, and whose real carriers often hop as small polarons."}}, "run_times": {"this_property": ["r²SCAN single point with band energies (20 atoms, 32 k-points, bands at 28 k-points): 20 s on 4 vCPUs (AMD EPYC).", "r²SCAN single point with band energies, 4 runs (20 atoms, 32 k-points): from 10 s (bands at 62 k-points) to 24 s (bands at 320 k-points) on 16 vCPUs (AMD EPYC), summing to 60 s.", "BoltzTraP2, band interpolation and Boltzmann transport (20 atoms, 12 bands, 229 irreducible k-points): 5 s on 4 vCPUs (AMD EPYC).", "Together these used 18 vCPU-minutes."]}}